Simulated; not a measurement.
{"formula": "ZnGeP2", "space_group": "I-42d", "property": "Pockels effect", "method": {"name": "r²SCAN perturbation theory for χ⁽²⁾, the Raman tensors, the Born charges and the vibrations at Γ, in a clamped cell at 0 K and at low optical frequency", "program": "The DFT code, with our own scripts for combining those by Veithen, Gonze and Ghosez's formula", "known_error": "In our tests on three crystals whose gaps in r²SCAN are under 1.5 eV, CdSe's r was 0.9 times the measured one, GaAs's 1.4 times, and CuCl's had the wrong sign."}, "notes": ["r is in Voigt's notation, with x, y and z along a, b and c. Symmetry gives the entries that aren't listed, and all change sign in the inverted crystal.", "Each largest value is over all polarisations of the light and directions of the field. The field's sense, which isn't given, is the one that makes r positive, and its parts' signs follow that.", "A field E changes the refractive index n by −n³rE/2.", "The remaining notes are on the crystal's structure and ground state.", "The gap in r²SCAN is typically 20 to 30% too narrow, by our tests."], "caution": "Some of these results are doubtful; see the notes after them.", "structure": {"cell": {"a": 5.447, "c": 10.73}, "sites": [["Zn", "4a", 0, 0, 0], ["Ge", "4b", 0, 0, 0.5], ["P", "8d", 0.2542, 0.25, 0.125]], "relaxed_in": "r²SCAN", "starting_structure": "a measured one from the Crystallography Open Database"}, "values": {"largest_r_pm_per_V": 3.0, "largest_n3r_pm_per_V": 103, "largest_n3r_over_the_permittivity_along_the_field_pm_per_V": 8.46, "of_the_largest_r": {"light_polarised": "at θ = 55° from z and φ = 45° from x", "field": "at θ = 54° from z and φ = 45° from x", "electrons_part_pm_per_V": 3.44, "ions_part_pm_per_V": -0.44, "clamped_permittivity_along_the_field": 12.2, "vibrations_that_give_most": [{"frequency_cm-1": 376, "part_pm_per_V": -0.21, "kinetic_energy": "74% on P and 25% on Ge"}, {"frequency_cm-1": 394, "part_pm_per_V": -0.1, "kinetic_energy": "82% on P and 17% on Ge"}, {"frequency_cm-1": 328, "part_pm_per_V": 0.08, "kinetic_energy": "81% on P and 19% on Zn"}]}, "r_pm_per_V": {"r63": -2.61, "r41": -2.59}, "electrons_parts_pm_per_V": {"r63": -3.02, "r41": -2.95}, "ions_parts_pm_per_V": {"r63": 0.42, "r41": 0.36}, "refractive_indices_for_light_polarised": {"across c": 3.239, "along c": 3.277}}, "measured": ["Measured: refractive index 3.11 (single crystal, in the basal plane).", "Measured: refractive index 3.15 (single crystal, at 5300 nm, along c, 293 K).", "Measured: refractive index 3.149 (at 2000 nm, in the basal plane, prism).", "Measured: refractive index 3.11 (chalcopyrite, single crystal, at 10600 nm, along c).", "Measured: refractive index 3.13 (single crystal, at 3000 nm, in the basal plane).", "Measured: refractive index 3.1183 (single crystal, at 10000 nm, along c)."], "ground_state": {"method": "r²SCAN", "program": "dft", "energy_above_hull_meV_per_atom": 0, "magnetic_order": "none"}, "notes_on_the_results": {"notes": ["The electrons' response keeps r²SCAN's own gap, which is about 1.5 eV on its k-mesh, though a mesh can miss the band edges. The cell is clamped, as above its acoustic resonances, so the part that a piezoelectric strain adds is left out.", "The product n³r is largest for about the same light and field as r.", "The ratio of n³r to the clamped permittivity along the field is largest for about the same light and field as r.", "The k-points, the basis and the real-space grids leave an error of up to about 7% of the largest entry of χ⁽²⁾ or of the Raman tensors. That is the program's own bound, whose part from the k-points was 2 to 25 times the true error in our tests.", "The remaining notes are on the crystal's structure and ground state.", "Learned potentials relaxed some other structures of this formula and put them higher, and DFT didn't calculate them, so one may still be lower."]}, "run_times": {"this_property": ["r²SCAN DFPT Raman tensors and χ⁽²⁾ with their ground state (8 atoms, 5×5×5 k-mesh, 640-point k-mesh for the field's response in a reduced basis): 15 min on 16 vCPUs (AMD EPYC).", "r²SCAN DFPT Γ-point phonons, permittivity and Born charges with their ground state (8 atoms, 5×5×5 k-mesh, 6×6×6 k-mesh for the field's response in a reduced basis): 2.2 min on 16 vCPUs (Intel Xeon).", "Together these used 4.5 vCPU-hours."]}}